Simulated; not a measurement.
{"formula": "La5Cu2Zn", "space_group": "I4/mcm", "property": "orbital make-up of the electronic states", "method": {"name": "r²SCAN, with Löwdin's projections of the states", "program": "our DFT code", "known_error": "In our tests on 61 crystals, our DFT code and VASP agreed within 0.05 eV on a centre and 1 point on a share nine times in ten, but another choice of orbitals often changes a share by 10 to 60% of itself, and typically moves a centre by 0.1 eV, or by 0.3 for an early metal's d and 0.7 for a metal's p."}, "notes": ["Our DFT code projects the states on free atoms' orbitals, made orthogonal by Löwdin's method, and our own script averages over energy, so counts and shares are approximate.", "A shell's centre is the mean energy of the middle 80% of its filled states, over all its element's atoms, and its marks are the means around their 10% and 90% points. Its count includes its share of the bonds, so a formally empty shell has one too.", "In our tests against measurement (in arXiv:1505.05245 and arXiv:2007.11150), r²SCAN put the d states of Zn and Cd 1.6 to 3.2 eV too high.", "Energies are from the Fermi level, and states are counted down to −12 eV, or −17 for La 5d and Zn 3d. A shell may have gaps between its marks, so its centre is a mean and needn't be a level. Weight in a distant band can pull a mark far out, and the centre too.", "Densities of states are of both spins, and are converged to about 5%, except beside narrow peaks and in dips. Those at the Fermi level are averaged over about 0.1 eV, so beside a steep edge they take in its tail.", "The rest of the states lies in shells that aren't named, such as most elements' outer s, or in no orbital, as between the atoms. Most metals' empty p shells aren't projected on, so their neighbours' counts and shares take in part of that weight.", "The d shell of La is wide enough to take in part of the neighbours' states, so its weight in the filled states and at the Fermi level can be too high.", "The f shell of La is empty in the free atom, so its count is mixed in from other states, and its weight in the filled states and at the Fermi level depends much on the projection."], "caution": "The crystal's structure or ground state is in some doubt; see the notes after the results.", "structure": {"cell": {"a": 8.369, "c": 12.69}, "sites": [["La", "4c", 0, 0, 0], ["La", "16l", 0.1597, 0.6597, 0.1459], ["Cu", "8h", 0.3775, 0.8775, 0], ["Zn", "4a", 0, 0, 0.25]], "relaxed_in": "r²SCAN", "starting_structure": "a calculated one from the Alexandria database"}, "values": {"filled_shells": {"La 5d": {"electrons_per_atom": 2.5, "centre_eV": -1.31, "lower_mark_eV": -3.7, "upper_mark_eV": -0.2}, "La 4f": {"electrons_per_atom": 0.1, "centre_eV": -1.08, "lower_mark_eV": -3.4, "upper_mark_eV": -0.1}, "Cu 3d": {"electrons_per_atom": 9.6, "centre_eV": -3.19, "lower_mark_eV": -3.4, "upper_mark_eV": -2.9}, "Zn 3d": {"electrons_per_atom": 9.9, "centre_eV": -7.04, "lower_mark_eV": -7.1, "upper_mark_eV": -7.0}}, "states_at_the_fermi_level_per_eV_per_atom": 0.96, "mean_states_per_eV_per_atom_in_ranges_from_the_fermi_level": {"−1.5 to 0 eV": 0.94, "−0.3 to 0 eV": 1.06, "0 to 0.3 eV": 1.05, "0 to 1.5 eV": 1.3}, "shares_at_the_fermi_level_percent": {"La 5d": 73, "La 4f": 8, "Cu 3d": 3, "the rest": 16}, "states_at_the_fermi_level_per_eV_per_atom_of_its_element": {"La 5d": 1.13, "La 4f": 0.12, "Cu 3d": 0.12, "Zn 3d": 0.014}}, "ground_state": {"method": "r²SCAN", "program": "our DFT code", "energy_above_hull_meV_per_atom": 33, "magnetic_order": "ferromagnetic", "kind_of_order_is_decided_in_this_method": false}, "notes_on_the_results": {"notes": ["Within 1.5 eV of the Fermi level the density of states, per eV and atom and averaged over about 0.1 eV, is highest (1.55) at +0.70 eV. Within 1.5 eV of the Fermi level it is lowest (0.59) at the lower end of that range.", "The remaining notes are on the crystal's structure and ground state.", "The magnetic order is undecided, since a rougher run with opposed spins, which are slight within the atomic spheres, ended near or below parallel spins and wasn't followed up. DFT often gives a metal weak moments that the real one lacks, so this one's may not be real."]}, "run_times": {"this_property": ["Our DFT code, r²SCAN single point with density of states (16 atoms, 6×6×6 k-mesh, 11×11×11 k-mesh for the density of states, spin-polarised): 6.3 min on 16 vCPUs (Intel Xeon)."]}}